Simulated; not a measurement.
{"formula": "Cu2C5NH4SBr", "space_group": "Pc", "property": "refractive index and optical absorption", "method": {"name": "r²SCAN by independent particles, moved to HSE06's gap, without excitons, local fields, phonons or spin–orbit coupling", "program": "dft", "known_error": "In our tests on 54 crystals with direct gaps over 1.2 eV, it missed the refractive index measured below the gap by 3% on average, while Abbe numbers were about a quarter too high, and absorption near the edge was often only half the measured."}, "notes": ["Local fields, which are strong in a molecule or a molecular ion, would lower the index most along its bonds, and can halve the birefringence.", "The onsets share the error of HSE06's gap. In our tests on 80 compounds of Cu or Ag, HSE06 missed the measured gap by 0.35 eV on average, and was usually too narrow.", "Coordinates of k are in the reciprocal axes of the conventional cell.", "The remaining notes are on the crystal's structure and ground state.", "r²SCAN binds monovalent Cu in halides too weakly against divalent Cu and the metal, by 0.3 to 0.5 eV for each Cu atom in our tests against measurement. So it makes the real CuCl, CuBr and CuI unstable, and halides with less Cu too stable.", "r²SCAN puts Cu's and Ag's filled d levels too high, so such a compound's gap is typically 0.6 to 1.1 eV too narrow, and can close."], "values": {"refractive_index_at_long_wavelengths": 2.05, "electronic_permittivity": 4.22, "refractive_index_at_589_nm": 2.18, "refractive_index_at_589_nm_by_polarisation": {"at 32° from a": 1.98, "at 28° from c": 2.15, "along b": 2.38}, "birefringence_at_long_wavelengths": 0.314, "birefringence_at_589_nm": 0.406, "abbe_number": 9.3, "onset_of_direct_absorption_at_1_per_μm_eV": 3.06, "onset_above_band_gap_eV": 0.44, "onset_of_direct_absorption_at_10_per_μm_eV": 3.16, "direct_absorption_at_589_nm_per_μm": 0, "efficiency_of_an_ideal_solar_cell_0.5_μm_thick_by_direct_absorption_percent": 3.2}, "structure": {"cell": {"a": 3.937, "b": 7.891, "c": 11.72, "beta": 94.22}, "sites": [["N", "2a", 0, 0.2384, 0], ["H", "2a", 0.173, 0.3768, 0.3935], ["H", "2a", 0.2015, 0.315, 0.8509], ["H", "2a", 0.7372, 0.4905, 0.2074], ["H", "2a", 0.7903, 0.1913, 0.1537], ["Cu", "2a", 0.0133, 0.0076, 0.4692], ["Cu", "2a", 0.4612, 0.1301, 0.6661], ["C", "2a", 0.084, 0.4689, 0.453], ["C", "2a", 0.1012, 0.3596, 0.9293], ["C", "2a", 0.8431, 0.4577, 0.1276], ["C", "2a", 0.8717, 0.2898, 0.0976], ["C", "2a", 0.9552, 0.417, 0.5552], ["S", "2a", 0.946, 0.2024, 0.5991], ["Br", "2a", 0.4595, 0.0547, 0.328]], "relaxed_in": "r²SCAN", "starting_structure": "a measured one from the Crystallography Open Database"}, "ground_state": {"method": "r²SCAN", "program": "dft", "energy_above_hull_meV_per_atom": 233, "magnetic_order": "none"}, "notes_on_the_results": {"notes": ["Every transition is moved up by 1.01 eV, which makes the least direct gap 3.06 eV, as in HSE06. The band gap in HSE06 is 2.62 eV, and without phonons nothing is absorbed between the two.", "The transition across r²SCAN's least direct gap, at a point near k = (0, 0.29, 0), is weak: its Kane energy 2|p|²/m is 0.42 eV, as a mean over polarisations. The first transition at that point whose mean Kane energy is 1 eV or more lies 1.48 eV higher. But absorption is strong just above that gap, so the transition across the least direct gap doesn't describe the edge.", "The polarisations' onsets lie close together: their spread, from where one reaches 1 per μm to where all do, is 0.06 eV.", "Up to 10 eV, the mean ε₂, smoothed, has peaks of 3.7 at 3.4 eV, 2.5 at 5.1 eV, 6.4 at 6.5 eV and 3.5 at 8.9 eV.", "Sunlight (AM1.5G) offers 4.9 mA/cm² above the band gap of 2.62 eV, of which a film 500 nm thick on a mirror, with no reflection at its front, absorbs 1.5 by direct transitions. With only the radiative loss of a perfect absorber with that gap, a film's efficiency would be 3.2%. With so indirect a gap a real film also absorbs with a phonon's help, as silicon does, and could be far more efficient."]}, "run_times": {"this_property": ["HSE06 single point with band energies (28 atoms, 30 k-points, bands at 8 k-points): 62 s on 16 vCPUs (AMD EPYC).", "r²SCAN single point with independent-particle optics, 2 runs (28 atoms, 48 k-points): 57 s (1 k-point for the optics, 39 empty bands) and 16 min (80 empty bands) on 4 vCPUs (AMD EPYC).", "Together these used 86 vCPU-minutes."]}}